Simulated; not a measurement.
{"formula": "La2AuSi", "space_group": "Amm2", "property": "relaxed structure and formation energy", "method": {"name": "r²SCAN", "program": "our DFT code", "known_error": "On alloys and other crystals with few anions or none in our tests, it missed measured formation enthalpies by 0.05 eV per atom and volumes by 1.5% on average. Its competing phases and elements may have used any of our builds. Put on one zero, their energies agreed within 0.13 meV per atom in nine of ten, but about one magnetic run in fifty ended in another state."}, "notes": ["A learned potential took the relaxation's first steps, and DFT finished it. No distortion of lower symmetry was looked for, except any that an order of spins or orbitals brings, so the crystal may be unstable against one.", "The values with spin–orbit coupling rest on a further run, with no atom moved. All the others leave it out. In our tests on six compounds, our DFT code and VASP differed by 0.01 eV per atom on average in the coupling's effect on the formation energy.", "The hull is built from a list of measured and predicted phases of these elements, in the same method. Most of those were relaxed by a learned potential and then loosely by DFT, which in a few left the potential's cell as it was.", "In our tests the cohesive energies of 22 transition metals missed by 0.4 eV per atom on average, and a compound carries its elements' errors in proportion.", "The states at the Fermi level are averaged over about 0.1 eV.", "A label such as La1 counts that element's sites, in the structure's order.", "The formation energy is relative to double hcp La, fcc Au and diamond Si."], "values": {"formation_energy_eV_per_atom": -0.818, "energy_above_hull_meV_per_atom": 36, "cohesive_energy_eV_per_atom": 4.81, "band_gap_eV": 0.0, "states_at_fermi_level_per_eV_per_atom": 0.84, "unenhanced_sommerfeld_coefficient_mJ_per_K2_per_mol_of_atoms": 1.97, "density_g_per_cm3": 7.64, "volume_Å3_per_atom": 27.33, "magnetic_order": "none", "formation_energy_with_spin_orbit_eV_per_atom": -0.837, "band_gap_with_spin_orbit_eV": 0.0, "states_at_fermi_level_with_spin_orbit_per_eV_per_atom": 0.82, "dimensions_of_bonding": 3, "is_polar": true, "nearest_neighbours_Å": {"Au–Si": 2.81, "La–Au": 3.19, "La–Si": 3.19}, "neighbours": {"La1": "4 Si at 3.19 Å, 3 Au (1 at 3.24 and 2 at 3.25 Å) and 6 La (2 at 3.81 and 4 at 4.02 Å)", "La2": "4 Au at 3.19 Å, 3 Si (1 at 3.23 and 2 at 3.26 Å) and 6 La (2 at 3.81 and 4 at 4.02 Å)", "Au": "2 Si at 2.81 Å (104° apart) and 7 La (4 at 3.19, 1 at 3.24 and 2 at 3.25 Å)", "Si": "2 Au at 2.81 Å (104° apart) and 7 La (4 at 3.19, 1 at 3.23 and 2 at 3.26 Å)"}, "lowest_mixture_of_other_formulas": [{"formula": "LaAu", "space_group": "Cmcm", "share_of_atoms": 0.5, "formation_energy_eV_per_atom": -0.9, "structure_is_from": "the Materials Project"}, {"formula": "LaSi", "space_group": "Cmcm", "share_of_atoms": 0.5, "formation_energy_eV_per_atom": -0.809, "structure_is_from": "the Materials Project"}], "energy_above_that_mixture_meV_per_atom": 36}, "structure": {"cell": {"a": 4.438, "b": 4.366, "c": 11.284}, "sites": [["La", "2a", 0, 0, 0], ["La", "2b", 0.5, 0, 0.2746], ["Au", "2a", 0, 0, 0.713], ["Si", "2b", 0.5, 0, 0.5605]], "relaxed_in": "r²SCAN", "before_relaxation": {"source": "a calculated one from the Alexandria database", "space_group": "Amm2", "cell": {"a": 4.443, "b": 4.344, "c": 11.289}, "sites": [["La", "2a", 0, 0, 0], ["La", "2b", 0.5, 0, 0.2777], ["Au", "2a", 0, 0, 0.7121], ["Si", "2b", 0.5, 0, 0.5606]]}}, "notes_on_the_results": {"notes": ["Another structure of this formula, one built by analogy with a form of Pm₂AuSi, in space group Fm-3m, lies 101 meV per atom above the crystal.", "No lower state came from starting with parallel or opposed spins. The first, coarse run had moments, which died in the relaxation."]}, "run_times": {"relaxation_and_ground_state": ["The learned potential PET-MAD, first guess at the structure, which DFT may not use (4 atoms): 9 s on 4 vCPUs (AMD EPYC).", "Our DFT code, r²SCAN single point, 10 runs: from 9 s (4 atoms, 288 k-points, light settings) to 61 s (8 atoms, 144 k-points, spin-polarised, light settings) on 4 vCPUs (Intel Xeon), summing to 5.6 min.", "Our DFT code, r²SCAN relaxation, 3 runs (4 atoms): from 16 s (420 k-points, spin-polarised, 5 steps) to 23 s (1,944 k-points, 4 steps) on 16 vCPUs (Intel Xeon), summing to 62 s.", "Our DFT code, r²SCAN single point with band energies (4 atoms, 400 k-points, bands at 351 k-points): 36 s on 4 vCPUs (Intel Xeon).", "Our DFT code, r²SCAN single point with density of states (4 atoms, 1,500 k-points): 44 s on 4 vCPUs (Intel Xeon).", "Our DFT code, r²SCAN+SOC single point with density of states (4 atoms, 1,500 k-points): 75 s on 16 vCPUs (Intel Xeon).", "Together these used 65 vCPU-minutes."]}}